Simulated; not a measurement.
{"formula": "AgGaTeSe", "space_group": "Cc", "property": "phonon spectrum", "method": {"name": "harmonic phonons by finite displacements in r²SCAN+rVV10", "program": "The DFT code for the forces and phonopy 4.13 for the interpolation, with our own scripts for the force constants and sums", "known_error": "In our tests of r²SCAN on insulators without moments, the highest optical frequency at Γ, without any longitudinal shift, was typically 1.3% from the measured one (91 crystals) and the entropy at 298 K 1.2% (62), with nine in ten within about 6 and 4%, but one soft polar mode was 30% too low."}, "notes": ["The force constants are from frozen waves at 6 distinct wavevectors, on a superlattice that is at least 12 Å across.", "The LO–TO splitting is from Born charges and ε∞ found by perturbation theory with r²SCAN.", "The optical frequencies at Γ are without the shift of the longitudinal modes.", "The sums over the modes are given whether or not the crystal survives to each temperature, and leave out anharmonicity and thermal expansion.", "An instability between the calculated wavevectors could be missed, as could a weak one to a uniform strain.", "The Debye temperature is that of a Debye spectrum with the same mean frequency, and can lie far from the usual one, which rests on the sound waves.", "The dispersion's lines are in the reciprocal axes of the conventional cell, and run from Γ up to the wave that doubles the primitive cell. A point with * is interpolated, which is least sure for the lowest branches, and can make a real mode imaginary. At ζ = 0 the longitudinal modes have their shift for that direction.", "Wavevectors q are in the reciprocal axes of the conventional cell. After ≡ comes the shortest equivalent one.", "The values leave out spin–orbit coupling.", "The remaining notes are on the crystal's structure and ground state.", "r²SCAN+rVV10 puts Cu's and Ag's filled d levels too high, so such a compound's gap is typically 0.6 to 1.1 eV too narrow, and can close."], "structure": {"cell": {"a": 8.706, "b": 8.704, "c": 7.113, "beta": 126.12}, "sites": [["Ag", "4a", 0, 0.135, 0], ["Ga", "4a", 0.0229, 0.3848, 0.4991], ["Te", "4a", 0.152, 0.1351, 0.7505], ["Se", "4a", 0.1268, 0.3899, 0.2485]], "relaxed_in": "r²SCAN+rVV10", "starting_structure": "a calculated one from the Open Quantum Materials Database"}, "values": {"has_imaginary_modes": false, "highest_frequency_cm-1": 255, "optical_frequencies_at_gamma_cm-1": [25, 25, 54, 56, 73, 73, 119, 121, 133, 134, 145, 152, 155, 159, 170, 203, 208, 224, 224, 234, 235], "highest_longitudinal_frequency_at_gamma_cm-1": 255, "frequencies_at_zone_boundary_cm-1": {"q = (0, 0, 1/2)": [25, 25, 42, 42, 46, 46, 57, 57, 97, 97, 123, 123, 134, 134, 158, 158, 165, 165, 208, 208, 232, 232, 243, 243], "q = (1/2, 1/2, 1/2)": [27, 33, 39, 46, 53, 59, 64, 69, 97, 99, 116, 121, 125, 134, 158, 160, 161, 169, 202, 207, 225, 233, 241, 243], "q = (1, 0, 0) ≡ (0, 1, 0)": [29, 30, 33, 37, 42, 43, 63, 67, 103, 105, 122, 129, 131, 134, 152, 158, 165, 171, 203, 213, 223, 234, 236, 239], "q = (1, 0, 1/2)": [30, 30, 35, 35, 42, 42, 65, 65, 105, 105, 125, 125, 132, 132, 155, 155, 168, 168, 208, 208, 226, 226, 239, 239], "q = (1/2, 1/2, 0)": [30, 32, 39, 42, 53, 58, 68, 70, 91, 98, 114, 120, 125, 146, 156, 160, 161, 169, 204, 209, 228, 231, 236, 242]}, "dispersion_cm-1": {"(ζ, 0, 0)": {"ζ = 0": [0, 0, 0, 25, 25, 54, 56, 73, 73, 119, 122, 133, 134, 145, 152, 155, 164, 170, 208, 212, 224, 233, 234, 236], "ζ = 1/4*": [18, 20, 23, 30, 42, 55, 56, 71, 71, 116, 120, 130, 133, 144, 154, 157, 162, 168, 210, 212, 225, 231, 235, 237], "ζ = 1/2*": [27, 29, 31, 38, 47, 54, 66, 70, 83, 111, 115, 124, 132, 142, 154, 159, 161, 169, 209, 210, 229, 231, 237, 237], "ζ = 3/4*": [29, 29, 36, 41, 43, 48, 61, 68, 101, 107, 117, 125, 131, 138, 154, 155, 168, 169, 205, 211, 227, 233, 236, 238], "ζ = 1": [29, 30, 33, 37, 42, 43, 63, 67, 103, 105, 122, 129, 131, 134, 152, 158, 165, 171, 203, 213, 223, 234, 236, 239]}, "(0, ζ, 0)": {"ζ = 0": [0, 0, 0, 25, 26, 54, 56, 73, 73, 120, 121, 133, 134, 145, 152, 157, 159, 170, 203, 209, 224, 231, 235, 246], "ζ = 1/4*": [13, 18, 27, 30, 34, 53, 56, 71, 73, 116, 119, 130, 134, 145, 154, 158, 160, 169, 203, 208, 224, 232, 235, 245], "ζ = 1/2*": [23, 31, 33, 33, 50, 55, 64, 67, 71, 110, 117, 127, 133, 142, 156, 159, 161, 169, 203, 208, 224, 233, 235, 243], "ζ = 3/4*": [28, 32, 34, 36, 47, 49, 61, 68, 90, 108, 119, 126, 133, 138, 155, 160, 163, 171, 203, 211, 223, 235, 235, 240], "ζ = 1": [29, 30, 33, 37, 42, 43, 63, 67, 103, 105, 122, 129, 131, 134, 152, 158, 165, 171, 203, 213, 223, 234, 236, 239]}, "(0, 0, ζ)": {"ζ = 0": [0, 0, 0, 25, 25, 54, 56, 73, 73, 119, 121, 134, 135, 145, 152, 155, 163, 170, 208, 209, 224, 224, 234, 248], "ζ = 1/8*": [8, 10, 24, 27, 28, 54, 55, 71, 72, 119, 121, 133, 135, 142, 153, 156, 163, 170, 208, 209, 225, 226, 236, 248], "ζ = 1/4*": [17, 19, 31, 32, 42, 51, 57, 67, 68, 119, 123, 130, 135, 135, 156, 156, 162, 169, 208, 208, 227, 229, 238, 246], "ζ = 3/8*": [23, 24, 38, 39, 44, 48, 60, 62, 78, 114, 123, 123, 134, 134, 157, 158, 163, 168, 208, 208, 230, 232, 241, 245], "ζ = 1/2": [25, 25, 42, 42, 46, 46, 57, 57, 97, 97, 123, 123, 134, 134, 158, 158, 165, 165, 208, 208, 232, 232, 243, 243]}}, "density_of_states": {"bin_width_cm-1": 20, "percent_of_modes": [1, 14, 11, 9, 2, 9, 11, 10, 8, 0, 8, 13, 4]}, "mean_frequency_cm-1": 128, "mean_frequency_by_element_cm-1": {"Ag": 77, "Ga": 167, "Te": 114, "Se": 152}, "debye_temperature_of_the_mean_frequency_K": 245, "widest_gap_cm-1": 29, "branch_groups": [{"branches": 14, "range_cm-1": [0, 146], "kinetic_energy_percent": {"Ag": 39, "Te": 31, "Ga": 16, "Se": 15}}, {"branches": 4, "range_cm-1": [152, 173], "kinetic_energy_percent": {"Se": 58, "Te": 22, "Ag": 15}}, {"branches": 2, "range_cm-1": [202, 213], "kinetic_energy_percent": {"Ga": 65, "Te": 33}}, {"branches": 4, "range_cm-1": [222, 255], "kinetic_energy_percent": {"Ga": 56, "Se": 40}}], "zero_point_energy_meV_per_atom": 23.7, "vibrational_free_energy_meV_per_atom": {"50 K": 22, "100 K": 15, "200 K": -13, "298 K": -52, "600 K": -215, "1000 K": -492}, "vibrational_entropy_J_per_K_mol_atoms": {"50 K": 8.6, "100 K": 18.8, "200 K": 33.4, "298 K": 42.7, "600 K": 59.8, "1000 K": 72.5}, "isochoric_heat_capacity_J_per_K_mol_atoms": {"50 K": 11.1, "100 K": 18.4, "200 K": 22.9, "298 K": 24.0, "600 K": 24.7, "1000 K": 24.9}, "isochoric_specific_heat_at_298_K_J_per_g_K": 0.249, "mean_on_site_force_constant_N_per_m": {"Ag": 52, "Ga": 137, "Te": 124, "Se": 128}, "rms_displacement_along_one_axis_at_298_K_Å": {"Ag": 0.181, "Ga": 0.123, "Te": 0.13, "Se": 0.128}, "rms_displacement_along_one_axis_at_0_K_Å": {"Ag": 0.054, "Ga": 0.046, "Te": 0.042, "Se": 0.046}, "rms_displacement_by_axis_at_298_K_Å": {"Ag": {"a": 0.178, "b": 0.183, "c": 0.179}, "Ga": {"a": 0.124, "b": 0.125, "c": 0.122}, "Te": {"a": 0.122, "b": 0.125, "c": 0.145}, "Se": {"a": 0.124, "b": 0.126, "c": 0.119}}}, "ground_state": {"method": "r²SCAN+rVV10", "program": "dft", "energy_above_hull_meV_per_atom": 12, "magnetic_order": "none"}, "notes_on_the_results": {"notes": ["The zone's boundary is listed only where a wave doubles the cell. The softest mode there has 61% of its kinetic energy on Ag, 27% on Te and 12% on Se. Ag moves furthest."]}, "run_times": {"this_property": ["r²SCAN+rVV10 single point, 111 runs: from 16 s (8 atoms, 256 k-points) to 74 s (16 atoms, 128 k-points) on 16 vCPUs, summing to 75 min.", "r²SCAN DFPT permittivity and Born charges with their ground state (8 atoms, 180 k-points, further k-points of its own for the field's response): 4.0 min on 16 vCPUs (AMD EPYC).", "phonopy, phonon spectrum and thermal properties from given force constants (8 atoms): 4 s on 4 vCPUs (AMD EPYC).", "phonopy, phonon density of states from given force constants (8 atoms): 2 s on 4 vCPUs (AMD EPYC).", "phonopy, phonon dispersion from given force constants (8 atoms): 2 s on 4 vCPUs (AMD EPYC).", "Together these used 21 vCPU-hours."]}}